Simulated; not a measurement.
{"formula": "Cd4BeS5", "space_group": "I-4", "property": "point defect", "of": {"defect": "F on S's site", "site": ["S", "8g", 0.0837, 0.8217, 0.786]}, "method": {"name": "HSE06 supercell at one k-point, with the atoms held where r²SCAN left them after a search in PBEsol, and corrected for its size", "program": "VASP 6.6.1, with our DFT code for the band gap and the permittivities, and pydefect 0.10.1 for the correction"}, "notes": ["Charges from +1 to −1 were calculated, in a supercell of 50 atoms whose images lie 10.6 Å apart. There, at one mean-value k-point, away from Γ, VASP relaxed twelve defect structures with PBEsol, and then, with r²SCAN, the best at each charge that the defect held. A relaxation stops, often at its first step in the second functional, once it is predicted to gain under 4 meV more in the first or 8 meV in the second, and that gain is counted. One that runs out of steps may have up to 50 meV left. The size correction (after Kumagai and Oba) uses a static permittivity of 9.1. Of two sites it is on the one that is lowest at a charge of +1, by 0.38 eV in PBEsol. Its other charges were started only there, and on another site its levels may differ.", "Only the nearest neighbours are listed, so longer bonds may be left out.", "The remaining notes are on the crystal's structure and ground state.", "The gap in r²SCAN is typically 20 to 30% too narrow, by our tests."], "caution": "Some of these results are doubtful; see the notes after them.", "structure": {"cell": {"a": 8.922, "c": 5.691}, "sites": [["Cd", "8g", 0.1045, 0.2902, 0.4999], ["Be", "2a", 0, 0, 0], ["S", "2c", 0, 0.5, 0.25], ["S", "8g", 0.0837, 0.8217, 0.786]], "relaxed_in": "r²SCAN", "starting_structure": "a calculated one, made by putting other elements into a structure from the Materials Project or the Crystallography Open Database and relaxing it with the learned potential PET-OMat"}, "values": {"host_band_gap_eV": 2.6, "stable_charges": null, "transition_levels": [{"charges": "+1/-1", "above_valence_band_eV": null, "below_conduction_band_eV": null}]}, "ground_state": {"method": "r²SCAN", "program": "our DFT code", "energy_above_hull_meV_per_atom": 25, "magnetic_order": "none"}, "notes_on_the_results": {"notes": ["VASP then ran HSE06 on two of the defect's structures and on the perfect cell, with the atoms held. Those are the states that were stable in r²SCAN or might become so, and the hybrid hasn't tested any other charge. The valence-band top is the perfect cell's highest level, moved by r²SCAN's step from its k-point to the true top, and the gap of 2.6 eV is HSE06's by our DFT code.", "As the Fermi level rises through the gap, the defect's charge seems to go from +1 to −1. (+1/−1) isn't settled: at a charge of 0, the search for a trapped electron found only one that has at most a quarter of its orbital on any one atom, and whose depth this method can't give. Such a carrier can still be a small polaron that one atom shares with its neighbours. By r²SCAN or r²SCAN+rVV10, with the self-interaction taken out, most that we examined had over two thirds of their orbital on seven atoms. Whatever that state's energy, the charges +1 and −1 cross 2.10 eV above the valence-band top and 0.50 eV below the conduction-band bottom, so the donor level is at least that deep. The charge of −1 may not be stable at all, since the state at a charge of 0 may lie lower.", "Counting from the valence-band top, the study from r²SCAN's energies, in the same gap, has (+1/−1) unsettled at 1.93 eV.", "At a charge of +1, it has 1 Be at 1.50 Å, where S had 1 Be at 2.14 Å and 3 Cd at 2.55 Å (of which 3 Cd are now 2.93 to 3.30 Å away), and lies 0.5 Å off the site. At a charge of −1, it has 1 Be at 1.49 Å and 3 Cd at 2.71 to 2.74 Å, where S had 1 Be at 2.14 Å and 3 Cd at 2.55 Å, and lies 0.9 Å off the site.", "HSE06 often makes so wide a gap too narrow, by a few tenths of an eV or, in the widest, by over 2 eV, so levels may lie further from one edge or both than is given, and one just inside the true gap may be missed."], "on_the_method": {"known_error": "Twenty donors' levels were 0.13 eV from measured ones on average, but the eight deeper than 0.1 eV were 0.3 off and the worst 1.2."}}, "run_times": {"this_property": ["Our DFT code, r²SCAN single point (10 atoms, 45 k-points): 7 s on 4 vCPUs (Intel Xeon 6975P-C).", "Our DFT code, HSE06 single point (10 atoms, 45 k-points): 35 s on 16 vCPUs (AMD EPYC).", "Our DFT code, r²SCAN single point with band energies (10 atoms, 5×5×5 k-mesh, bands at 4 k-points): 13 s on 4 vCPUs (AMD EPYC).", "Our DFT code, r²SCAN DFPT Γ-point phonons, permittivity and Born charges with their ground state (10 atoms, 81 k-points, further k-points of its own for the field's response): 49 s on 16 vCPUs (AMD EPYC).", "pydefect, finite-size charge corrections, 17 runs: 2 to 4 s each on 4 vCPUs (AMD EPYC), summing to 50 s.", "Its runs, timed or not, include those on the perfect crystal, and the semilocal search for the defect's structures."]}}